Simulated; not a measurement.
{"formula": "TiPdSn", "space_group": "F-43m", "property": "Seebeck coefficient against doping and temperature", "of": {"carriers": "electrons"}, "method": {"name": "Boltzmann equation at a constant relaxation time, on r²SCAN's bands with spin–orbit coupling", "program": "The DFT code and BoltzTraP2 26.3.1", "known_error": "In our tests on 18 doped crystals with gaps under 1 eV in r²SCAN, it missed 76 measured coefficients by 24 μV/K in the median, and nine in ten by under 100."}, "notes": ["BoltzTraP2 interpolated the bands from 114 k-points that symmetry leaves distinct, and misses further points near the edges by about 1 meV.", "In an intermetallic compound of a transition metal, HSE06 can make the gap far too wide.", "The undoped values hang on the gap, and the coefficient above all on the assumption that electrons and holes have the same relaxation time. At 300 K they hold only for a perfect crystal, since a real one's defects can outnumber so few carriers.", "Each mass is that of one parabolic band with as many electrons and the same conductivity or Seebeck coefficient. Those are of the electrons alone, and count the undoped crystal's own among them.", "While one sign of carrier conducts, the coefficient depends on how the relaxation time changes with energy, and not on its length. The second set of values has scattering in proportion to the density of states, which in doped crystals missed measurements by more, nearly always falling short, and sometimes had the wrong sign.", "Doping only moves the Fermi level in the static crystal's bands, which is crude at 10²¹ per cm³. Phonon drag and polarons are left out, and whether the crystal can be so doped or so heated isn't calculated.", "The remaining notes are on the crystal's structure and ground state.", "In an intermetallic compound, boride, carbide or silicide of a transition metal, the gap in r²SCAN can be too wide as well as too narrow."], "caution": "Some of these results are doubtful; see the notes after them.", "structure": {"cell": {"a": 6.17}, "sites": [["Ti", "4a", 0, 0, 0], ["Pd", "4c", 0.25, 0.25, 0.25], ["Sn", "4b", 0.5, 0.5, 0.5]], "relaxed_in": "r²SCAN", "starting_structure": "a calculated one from the Materials Project"}, "values": {"net_doping_per_cm3": [1e+18, 1e+19, 1e+20, 1e+21], "seebeck_coefficient_microvolt_per_K": {"300 K": [-599, -402, -210, -68], "600 K": [-200, -458, -300, -131], "900 K": [-29, -116, -324, -180]}, "seebeck_coefficient_with_scattering_by_density_of_states_microvolt_per_K": {"300 K": [-550, -352, -164, -34], "600 K": [-265, -412, -241, -73], "900 K": [-89, -154, -266, -108]}, "conductivity_over_relaxation_time_1e18_per_ohm_m_s": {"300 K": [0.027, 0.27, 2.6, 23], "600 K": [0.089, 0.26, 2.4, 22], "900 K": [0.84, 0.87, 2.3, 20]}, "undoped_seebeck_coefficient_microvolt_per_K": {"300 K": -168, "600 K": -66, "900 K": -19}, "undoped_seebeck_coefficient_with_scattering_by_density_of_states_microvolt_per_K": {"300 K": -327, "600 K": -162, "900 K": -81}, "undoped_conductivity_over_relaxation_time_1e18_per_ohm_m_s": {"300 K": 0.00018, "600 K": 0.083, "900 K": 0.83}, "undoped_carriers_of_each_sign_per_cm3": {"300 K": 4000000000000000.0, "600 K": 1.9e+18, "900 K": 2.1e+19}, "fermi_level_above_the_conduction_band_bottom_eV": {"300 K": [-0.12, -0.06, 0.01, 0.14], "600 K": [-0.24, -0.17, -0.05, 0.12], "900 K": [-0.25, -0.24, -0.13, 0.08]}, "conductivity_mass_in_electron_masses": {"300 K": [1.1, 1.1, 1.1, 1.2], "600 K": [1.2, 1.2, 1.2, 1.3], "900 K": [1.3, 1.3, 1.3, 1.4]}, "seebeck_mass_in_electron_masses": {"300 K": [2.3, 2.3, 2.3, 2.3], "600 K": [2.4, 2.4, 2.4, 2.5], "900 K": [2.5, 2.5, 2.6, 2.7]}, "highest_power_factor_over_relaxation_time_1e10_W_per_m_K2_s": {"300 K": 13, "600 K": 38, "900 K": 64}, "doping_at_that_power_factor_per_cm3": {"300 K": 3e+20, "600 K": 1e+21, "900 K": 1e+21}, "seebeck_coefficient_at_that_power_factor_microvolt_per_K": {"300 K": -133, "600 K": -131, "900 K": -180}, "gap_of_these_bands_eV": 0.53}, "ground_state": {"method": "r²SCAN", "program": "dft", "energy_above_hull_meV_per_atom": 0, "magnetic_order": "none"}, "notes_on_the_results": {"notes": ["The undoped crystal's own electrons and holes change the coefficient by 10 μV/K or more up to 10¹⁹ per cm³ at 600 K and up to 10²⁰ at 900 K, and the second set's often at heavier doping and lower temperature too. Those values hang on the gap, and on giving electrons and holes the same relaxation time. HSE06 gives these bands a gap of 0.71 eV.", "The bands have a gap of 0.53 eV, against a gap of 0.55 eV without spin–orbit coupling.", "Within 0.3 eV of their bottom, the conduction bands have minima at X (3 valleys) and at X (3 valleys, 0.28 eV higher). Valleys with a barrier of under 15 meV between them count as one.", "The highest power factor is sought among the dopings of 10¹⁷ to 10²¹ per cm³ that give the coefficient the carriers' own sign, and leave the Fermi level within 0.5 eV of the gap. At 600 and 900 K it is still rising at one of those limits."]}, "run_times": {"this_property": ["r²SCAN+SOC single point with band energies, 3 runs (3 atoms, 7×7×7 k-mesh): from 8 s (bands at 26 k-points) to 17 s (bands at 93 k-points) on 4 vCPUs (AMD EPYC), summing to 35 s.", "BoltzTraP2, band interpolation and Boltzmann transport (3 atoms, 14 bands, 114 irreducible k-points): 23 s on 4 vCPUs (Intel Xeon).", "BoltzTraP2, band interpolation and search for valleys (3 atoms, 14 bands, 114 irreducible k-points): 7 s on 4 vCPUs (Intel Xeon).", "Together these used 4.3 vCPU-minutes."]}}